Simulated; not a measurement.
{"formula": "Ba2SrGa2Si2", "space_group": "Immm", "property": "Bader charges", "method": {"name": "r²SCAN, with Bader's analysis of the density", "program": "our DFT code", "known_error": "In our tests on over 100 crystals, our DFT code's and VASP's mean charges of an element differed by 0.01 e in the median, and by about 0.3 e at most, in perchlorates, where our DFT code's match a calculation with all the electrons."}, "notes": ["A Bader charge is not an oxidation state: in a salt it's usually smaller, and in an alloy it also counts how the atoms share the space.", "Our own script averages the atoms' charges, and gives any maximum of the density on a bond between two like atoms of a non-metal or metalloid to those atoms.", "Electrons between the atoms, as in an electride, count as an atom's unless the density has a maximum there."], "structure": {"cell": {"a": 4.223, "b": 4.905, "c": 19.766}, "sites": [["Ba", "4i", 0, 0, 0.1826], ["Sr", "2b", 0, 0.5, 0.5], ["Ga", "4j", 0.5, 0, 0.4385], ["Si", "4i", 0, 0, 0.3708]], "relaxed_in": "r²SCAN", "starting_structure": "a calculated one, made by putting other elements into a structure from the Materials Project or the Crystallography Open Database and relaxing it with the learned potential PET-OMat"}, "values": {"mean_charges_e": {"Ba": 1.12, "Sr": 1.37, "Ga": -0.52, "Si": -1.29}, "mean_basin_volumes_Å3": {"Ba": 31.3, "Sr": 21.0, "Ga": 25.4, "Si": 35.1}}, "ground_state": {"method": "r²SCAN", "program": "our DFT code", "energy_above_hull_meV_per_atom": 2, "magnetic_order": "none"}, "run_times": {"this_property": ["Our DFT code, r²SCAN single point with Bader charges (7 atoms, 480 k-points): 25 s on 4 vCPUs (AMD EPYC)."]}}